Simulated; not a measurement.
{"formula": "Mo2C", "space_group": "Pbcn", "property": "dilute substitutional solute", "of": {"solute": "Co"}, "method": {"name": "r²SCAN supercell, relaxed in a fixed cell and corrected for its strain", "program": "dft", "known_error": "In pure non-magnetic metals, plain r²SCAN missed 22 measured heats of solution by 0.13 eV on average and up to 0.5, 32 changes of volume by 0.6 Å³ and up to 3.8, with transition metals' the worst, and 18 bindings with a vacancy by 0.07 eV and up to 0.2, and all three heats at saturation were 0.3 to 0.7 eV too high; no compound was checked."}, "notes": ["One atom of Co took the place of one of Mo or C in a supercell of 48 atoms that repeats every 9.3 Å, and the atoms were relaxed in the fixed cell. Each of two unlike sites was calculated.", "No site between the atoms was calculated. Each relaxation kept its starting symmetry, so a lower form with less would have been missed. Zero-point motion and the entropy of vibrations are left out."], "caution": "Some of these results are doubtful; see the notes after them.", "structure": {"cell": {"a": 4.721, "b": 6.053, "c": 5.211}, "sites": [["Mo", "8d", 0.2456, 0.1223, 0.0797], ["C", "4c", 0, 0.3778, 0.25]], "relaxed_in": "r²SCAN", "starting_structure": "a calculated one from the Materials Project"}, "values": {"replaces": "Mo", "heat_of_solution_from_its_element_eV": 1.19, "chemical_potential_of_the_replaced_atom_for_that_heat_from_its_element_eV": -0.08, "heat_of_solution_at_saturation_eV": 1.19, "change_of_volume_Å3_per_solute_atom": -3.4, "solute_moment_μB": 1.5}, "ground_state": {"method": "r²SCAN", "program": "dft", "energy_above_hull_meV_per_atom": 0, "magnetic_order": "none"}, "notes_on_the_results": {"notes": ["Its heat of solution on Mo is 1.19 eV, counted from ferromagnetic fcc Co (space group Fm-3m, lower in r²SCAN than its usual form). That is for the growth of the host that favours the solute most, with a chemical potential, counted from the element at 0 K, of −0.08 eV for Mo, in equilibrium with solid MoC from the Materials Project. It would be 3.55 eV on C, in the growth that favours each. So those differences aren't site preferences. In a growth in which the host is poorest in Mo, the Co prefers the site of Mo to that of C by 2.53 eV. In a growth in which the host is poorest in C, the Co prefers the site of Mo to that of C by 2.28 eV. None of the compounds of Co that were calculated would form first in that growth, so the heat at saturation is the same. The higher that is, the less dissolves. r²SCAN puts the magnetic metal Co too low in energy beside many of its compounds, so a heat that is counted from it may be some tenths of an eV too high, above all where the solute loses its moment.", "Relaxing moves the nearest atoms: 3 C by 0.08 Å inwards on average. By the cell's stress and the host's bulk modulus, each atom of Co would shrink the crystal by 3.4 Å³, or 27% of a mean atom's volume. For the fixed cell's strain, 0.01 eV has been taken off its energy there. The Co has a moment of 1.49 μB. A real solute's may fluctuate or be screened, which this calculation can't show, and its size and heat depend on it. The cell has a net moment of 1.77 μB, along the solute's."]}, "run_times": {"this_property": ["Choice of a supercell: 1 s on 16 vCPUs (Intel Xeon).", "r²SCAN single point (12 atoms, 1,024 k-points): 49 s on 4 vCPUs (Intel Xeon Platinum 8259CL).", "r²SCAN single point, 5 runs: from 7 s (12 atoms, 1,024 k-points) to 2.6 min (48 atoms, 256 k-points) on 16 vCPUs (AMD EPYC), summing to 5.4 min.", "r²SCAN single point (48 atoms, 256 k-points, spin-polarised): 5.2 min on 32 vCPUs (AMD EPYC).", "r²SCAN relaxation in a fixed cell, 7 runs (48 atoms, 3×3×3 k-mesh): from 42 s (5 steps) to 3.2 min (spin-polarised, 7 steps) on 16 vCPUs (AMD EPYC), summing to 11 min.", "Together these used 7.2 vCPU-hours.", "Its runs, timed or not, include those on the perfect crystal, but not any shared ones behind its elements' energies and its competing phases."]}}